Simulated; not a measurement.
{"formula": "C20H30Cl2MnN8O4", "space_group": "P-1", "property": "magnetocrystalline anisotropy and orbital moments", "method": {"name": "r²SCAN with spin–orbit coupling, by second variation with a local stand-in for r²SCAN's exchange–correlation kernel in the spins' response", "program": "dft", "known_error": "On insulators with first-row d³ or high-spin d⁵ ions in our tests, it missed the measured anisotropy by up to 0.35 meV per magnetic atom."}, "notes": ["These values belong to the calculated collinear order, which may well not be the real one, and another order would have others.", "The finest k-mesh has 216 points, with 632 empty bands and a smearing of 0.05 eV.", "The anisotropy is for 0 K, and includes the dipolar energy.", "An element's sites are numbered as they come in the structure.", "The remaining notes are on the crystal's structure and ground state.", "Without a U, the gap in r²SCAN+rVV10 of a compound with moments on an open d shell can be several times too narrow.", "r²SCAN+rVV10 can choose the wrong magnetic order, or give one to a crystal that really has none."], "structure": {"cell": {"a": 7.409, "b": 8.881, "c": 9.701, "alpha": 75.44, "beta": 86.16, "gamma": 86.64}, "sites": [["Mn", "1a", 0, 0, 0], ["C", "2i", 0.0151, 0.672, 0.7302], ["C", "2i", 0.0653, 0.4849, 0.1985], ["C", "2i", 0.1212, 0.2186, 0.3595], ["C", "2i", 0.2042, 0.6581, 0.6533], ["C", "2i", 0.237, 0.5153, 0.5956], ["C", "2i", 0.2411, 0.7204, 0.8718], ["C", "2i", 0.2541, 0.8046, 0.5384], ["C", "2i", 0.3331, 0.7676, 0.9778], ["C", "2i", 0.3737, 0.889, 0.1388], ["C", "2i", 0.4911, 0.2681, 0.9818], ["O", "2i", 0.0603, 0.2031, 0.0771], ["O", "2i", 0.492, 0.6117, 0.7678], ["N", "2i", 0.0644, 0.7402, 0.8487], ["N", "2i", 0.2508, 0.8667, 0.0548], ["N", "2i", 0.3253, 0.651, 0.7733], ["N", "2i", 0.47, 0.1909, 0.8799], ["H", "2i", 0.031, 0.4349, 0.867], ["H", "2i", 0.0757, 0.0998, 0.3899], ["H", "2i", 0.1089, 0.5406, 0.278], ["H", "2i", 0.1398, 0.2559, 0.4564], ["H", "2i", 0.1517, 0.5267, 0.5058], ["H", "2i", 0.1847, 0.4654, 0.1323], ["H", "2i", 0.1701, 0.8178, 0.4475], ["H", "2i", 0.2071, 0.4072, 0.6738], ["H", "2i", 0.2515, 0.2216, 0.2999], ["H", "2i", 0.2358, 0.9087, 0.5792], ["H", "2i", 0.3776, 0.5091, 0.5562], ["H", "2i", 0.3548, 0.9634, 0.2115], ["H", "2i", 0.3514, 0.1822, 0.8321], ["H", "2i", 0.396, 0.7913, 0.5033], ["H", "2i", 0.3842, 0.3385, 0.0177], ["Cl", "2i", 0.1296, 0.113, 0.7499]], "relaxed_in": "r²SCAN+rVV10", "starting_structure": "a measured one from the Crystallography Open Database"}, "values": {"anisotropy_constant_MJ_per_m3": 0.008, "anisotropy_energy_meV_per_magnetic_atom": 0.031, "easy_axis": "[−0.18 1 0.21]", "hard_axis": "[−0.74 −0.54 1]", "direction_is_clear_of_the_known_error": false}, "ground_state": {"method": "r²SCAN+rVV10", "program": "dft", "energy_above_hull_meV_per_atom": 276, "magnetic_order": "antiferromagnetic"}, "notes_on_the_results": {"notes": ["In the calculated order, spins are opposed in all of the Mn–Mn pairs at 7.41 Å and in all at 8.88 Å. The real crystal's pattern can be another.", "Spin–orbit coupling is added to the collinear state by second variation. In r²SCAN the spin moments within atomic spheres are Mn ±4.18, C6 ±0.05, O1 ±0.14, O2 ±0.21, N1 ±0.15, N3 ±0.15, Cl ±0.03 μB. Without spin–orbit coupling, and on a rough k-mesh, the gap is about 0.6 eV.", "The easiest direction comes out as [−0.18 1 0.21]. Spins along [1 −0.15 0.43] cost 0.0307 meV per magnetic atom more, and along [−0.74 −0.54 1], the hardest, 0.1453. The barrier between the first two is K = 0.0080 MJ/m³. K is less than semilocal functionals usually miss by in an insulator, so which direction is easier isn't settled.", "In meV per magnetic atom, the energy along [1 −0.15 0.43] less that along [−0.18 1 0.21] is made of +0.0036 from spin–orbit coupling in second variation and +0.0271 from the dipolar fields of every atom's moment, an anion's too (without a sample's shape). Half the change in each element's spin–orbit energy is Mn +0.0012, C −0.0006, O +0.0006, N +0.0013, H +0.0000, Cl +0.0014. That splits what two elements cause together equally between them, and would add up to the first part if second order were exact.", "Orbital moments within atomic spheres are all under 0.002 μB.", "The remaining notes are on the crystal's structure and ground state.", "The spins lie 7.4 Å or more apart and hardly couple, so they would be paramagnetic at all but the lowest temperatures."]}, "run_times": {"this_property": ["r²SCAN single point with force-theorem magnetic anisotropy (130 atoms, 3×3×3 k-mesh, spin-polarised): 30 min on 16 vCPUs (Intel Xeon).", "r²SCAN single point with force-theorem magnetic anisotropy (130 atoms, 3×3×3 k-mesh, 6×6×6 k-mesh for the non-self-consistent bands, spin-polarised): 2.3 h on 32 vCPUs (Intel Xeon).", "pymatgen, Ewald sums of magnetic dipoles: 1 s on 4 vCPUs (Intel Xeon).", "Together these used 81 vCPU-hours."]}}